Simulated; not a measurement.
{"formula": "KTlPtF6", "space_group": "P-31c", "property": "band gap", "method": {"name": "HSE06, without phonons or spin–orbit coupling, but for the values that name the coupling", "program": "dft", "known_error": "We have no test on such crystals, and in our tests on nine compounds of Pd, Pt or Ir without moments, none an oxide, fluoride or chloride, HSE06 missed the measured gap by 0.3 eV on average, either way."}, "notes": ["If this gap lies between the filled and the empty d levels of Pt, excitations within that shell can absorb light far below it.", "HSE06's band edges were sought on its k-mesh, at points where the ground state's bands lie at or near their edges, and where its own levels pointed to a narrower gap. So a place that symmetry doesn't fix is usually taken from those bands, and is only rough.", "The change that spin–orbit coupling makes to the gap is from HSE06 made self-consistent with it.", "In our tests on five halides of Tl or Pb, HSE06's gap with the coupling was 0.4 to 1.0 eV narrower than the measured one.", "Coordinates of k are in the reciprocal axes of the conventional cell."], "values": {"band_gap_eV": 4.16, "gap_type": "indirect", "valence_top_at": "near k = (0.67, −0.33, 0.32)", "conduction_bottom_at": "M", "least_direct_gap_eV": 4.32, "least_direct_gap_at": "near k = (0.65, −0.32, 0.35)", "band_gap_with_spin_orbit_eV": 4.16, "least_direct_gap_with_spin_orbit_eV": 4.28}, "structure": {"cell": {"a": 6.461, "c": 9.133}, "sites": [["K", "2c", "1/3", "2/3", 0.25], ["Tl", "2b", 0, 0, 0], ["Pt", "2d", "2/3", "1/3", 0.25], ["F", "12i", 0.0821, 0.4157, 0.6318]], "relaxed_in": "r²SCAN", "starting_structure": "a calculated one from the Alexandria database"}, "ground_state": {"method": "r²SCAN", "program": "dft", "energy_above_hull_meV_per_atom": 43, "band_gap_eV": 2.82, "band_gap_with_spin_orbit_eV": 2.73, "magnetic_order": "none"}, "run_times": {"this_property": ["HSE06 single point with band energies, 2 runs (18 atoms): 25 s (18 k-points, bands at 3 k-points) and 32 s (24 k-points, bands at 2 k-points) on 16 vCPUs (Intel Xeon).", "HSE06+SOC single point with band energies (18 atoms, 18 k-points, bands at 3 k-points): 1.7 min on 32 vCPUs (Intel Xeon).", "Together these used 70 vCPU-minutes."]}}